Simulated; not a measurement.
{"formula": "Ba3CaSn2", "space_group": "Ibam", "property": "orbital make-up of the electronic states", "method": {"name": "r²SCAN, with Löwdin's projections of the states", "program": "our DFT code", "known_error": "In our tests on 61 crystals, our DFT code and VASP agreed within 0.05 eV on a centre and 1 point on a share nine times in ten, but another choice of orbitals often changes a share by 10 to 60% of itself, and typically moves a centre by 0.1 eV, or by 0.3 for an early metal's d and 0.7 for a metal's p."}, "notes": ["Our DFT code projects the states on free atoms' orbitals, made orthogonal by Löwdin's method, and our own script averages over energy, so counts and shares are approximate.", "A shell's centre is the mean energy of the middle 80% of its filled states, over all its element's atoms, and its marks are the means around their 10% and 90% points. Its count includes its share of the bonds, so a formally empty shell has one too.", "Energies are from the valence-band top, and states are counted down to −17 eV. A shell may have gaps between its marks, so its centre is a mean and needn't be a level. Weight in a distant band can pull a mark far out, and the centre too.", "The shares of the highest filled and the lowest empty state are means over any states that are degenerate with them. Those within 0.3 eV can differ, since a flatter band nearby can outweigh that state.", "The rest of the states lies in shells that aren't named, such as most elements' outer s, or in no orbital, as between the atoms. Most metals' empty p shells aren't projected on, so their neighbours' counts and shares take in part of that weight.", "The empty d shells of Ba and Ca are projected on for the shares, and not for the counts.", "The d shells of Ba and Ca are wide enough to take in part of the neighbours' states, so their weight in the filled states can be too high.", "These states are calculated without spin–orbit coupling, which would split Ba 5p and Sn 5p."], "caution": "The crystal's structure or ground state is in some doubt; see the notes after the results.", "values": {"filled_shells": {"Ba 5p": {"electrons_per_atom": 6.0, "centre_eV": -14.32, "lower_mark_eV": -14.6, "upper_mark_eV": -13.9}, "Sn 5s": {"electrons_per_atom": 1.7, "centre_eV": -6.44, "lower_mark_eV": -6.7, "upper_mark_eV": -5.9}, "Sn 5p": {"electrons_per_atom": 4.4, "centre_eV": -1.02, "lower_mark_eV": -1.9, "upper_mark_eV": -0.5}}, "shares_within_0.3_eV_of_the_valence_band_top_percent": {"Sn 5p": 71, "Ba 5d": 22, "Ca 3d": 2, "the rest": 5}, "shares_within_0.3_eV_of_the_conduction_band_bottom_percent": {"Ba 5d": 69, "Ca 3d": 9, "Sn 5p": 8, "the rest": 14}, "shares_of_the_highest_filled_state_percent": {"Sn 5p": 74, "Ba 5d": 21, "the rest": 4}, "shares_of_the_lowest_empty_state_percent": {"Ba 5d": 91, "Ca 3d": 4, "the rest": 5}}, "structure": {"cell": {"a": 7.947, "b": 17.17, "c": 7.553}, "sites": [["Ba", "4a", 0, 0, 0.25], ["Ba", "8j", 0.2141, 0.3167, 0], ["Ca", "4b", 0.5, 0, 0.25], ["Sn", "8j", 0.2264, 0.6164, 0]], "relaxed_in": "r²SCAN", "starting_structure": "a calculated one from the Alexandria database"}, "ground_state": {"method": "r²SCAN", "program": "our DFT code", "energy_above_hull_meV_per_atom": 58, "magnetic_order": "none"}, "notes_on_the_results": {"notes": ["The highest energy at which Ba 5p holds most of the states is −13.62 eV, and the next band begins 6.60 eV above that.", "The remaining notes are on the crystal's structure and ground state.", "In r²SCAN, a gap as narrow as this crystal's is often half the real one, or less."]}, "run_times": {"this_property": ["Our DFT code, r²SCAN single point with density of states, 2 runs (12 atoms, 5×5×5 k-mesh, 8×8×8 k-mesh for the density of states): 39 to 53 s each on 16 vCPUs (AMD EPYC).", "Of these, the runs added for the analysis of the shells (methods run: r²SCAN) used 10 vCPU-minutes.", "Of these, the runs added for the analysis of the band edges (methods run: r²SCAN) used 14 vCPU-minutes.", "A calculation may also rest on runs that weren't added for it."]}}